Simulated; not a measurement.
{"formula": "NaCaSiO3(OH)", "space_group": "P2_1", "property": "self-trapping of a carrier as a small polaron", "of": {"carrier": "electron"}, "method": {"name": "r²SCAN supercell at one k-point, searched from several distortions in PBEsol, with the carrier's self-interaction avoided by taking its energy from an orbital of the distorted, neutral cell and its forces from a run with a twentieth of it", "program": "VASP 6.6.1, with our DFT code for the permittivities", "known_error": "In 34 cases in oxides and halides, of which only three were free holes, it agreed with measurement on whether a carrier traps itself."}, "notes": ["A starting distortion around a single atom was calculated for Ca and Na, and for no other element.", "Only a few of the crystal's bonds and sites were distorted, so a trap elsewhere isn't ruled out.", "The remaining notes are on the crystal's structure and ground state.", "The gap in r²SCAN is typically 20 to 30% too narrow, by our tests."], "values": {"trapping_energy_eV": 0.0}, "structure": {"cell": {"a": 5.4, "b": 7.033, "c": 5.453, "beta": 116.46}, "sites": [["Na", "2a", 0.1376, 0, 0.2572], ["Ca", "2a", 0.504, 0.2516, -0.007], ["H", "2a", 0.4603, 0.268, 0.4639], ["Si", "2a", 0.1566, 0.5116, 0.3737], ["O", "2a", 0.1755, 0.0024, 0.802], ["O", "2a", 0.2651, 0.5047, 0.7032], ["O", "2a", 0.2885, 0.6928, 0.2884], ["O", "2a", 0.2888, 0.315, 0.2948]], "relaxed_in": "r²SCAN", "starting_structure": "a measured one from the Crystallography Open Database"}, "ground_state": {"method": "r²SCAN", "program": "our DFT code", "energy_above_hull_meV_per_atom": 0, "magnetic_order": "none"}, "notes_on_the_results": {"notes": ["The supercell has 96 atoms, and its images lie 9.8 Å apart. In that cell, at one mean-value k-point, away from Γ, VASP relaxed three starting distortions with PBEsol, in which none bound the electron, and then the likeliest of them with r²SCAN. In r²SCAN, at that k-point, the undistorted cell's lowest empty orbital is 59% on O, 21% on Na and 14% on Ca, counting only what lies within spheres about the atoms, which would miss much of it if it is s-like.", "No self-trapped electron was found. From the likeliest starting structure it spread too far to count as localised in both functionals, even when the forces that it exerts on the atoms were artificially increased. So the trapping energy is given as 0. A large polaron, wider than the cell, isn't ruled out."]}, "run_times": {"this_property": ["Our DFT code, r²SCAN single point (16 atoms, 48 k-points): 11 s on 4 vCPUs (Intel Xeon Platinum 8488C).", "Our DFT code, r²SCAN DFPT Γ-point phonons, permittivity and Born charges with their ground state (16 atoms, 48 k-points, further k-points of its own for the field's response): 29 s on 16 vCPUs (AMD EPYC).", "pydefect, finite-size charge corrections: 2 s on 4 vCPUs (AMD EPYC)."]}}